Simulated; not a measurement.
{"formula": "LaTiSbO6", "space_group": "P312", "property": "large polarons", "method": {"name": "r²SCAN, by Fröhlich's model and Feynman's solution of it, from the band masses, the Born charges and the vibrations at Γ", "program": "dft", "known_error": "In our tests on six simple semiconductors and halides, the electrons' coupling lay within 20% of the value that follows from measurements in five (listed by Devreese, arXiv:cond-mat/0004497) and was half of it in CuCl (whose measured phonon we took from memory), and holes, edges of d or f bands and compounds of Pb, Bi or Po weren't tested."}, "notes": ["Spin–orbit coupling is left out. Where an edge is made of the levels of Sb, other than s levels, it can change that carrier's mass severalfold, and the other values change with the mass.", "Masses are in electron masses, at the polar phonons' energy from each band edge, and α is the Fröhlich coupling. The model leaves out short-range forces, which can trap a carrier whatever its α.", "Here k is in the reciprocal vectors of the cell that is given.", "The remaining notes are on the crystal's structure and ground state.", "In a wide-gap oxide of Ti, V, Nb, Ta, Mo or W, the gap in r²SCAN is typically 0 to 15% below the measured edge of absorption, by our tests."], "caution": "The crystal's structure or ground state is in some doubt; see the notes after the results.", "structure": {"cell": {"a": 5.225, "c": 5.187}, "sites": [["La", "1a", 0, 0, 0], ["Ti", "1d", "1/3", "2/3", 0.5], ["Sb", "1f", "2/3", "1/3", 0.5], ["O", "6l", 0.0019, 0.3754, 0.289]], "relaxed_in": "r²SCAN", "starting_structure": "a calculated one from the Materials Project"}, "values": {"electron_frohlich_coupling": 3.16, "electron_polaron_binding_meV": 212, "electron_polaron_mass_m_e": 2.5, "hole_frohlich_coupling": null, "hole_polaron_binding_meV": null, "hole_polaron_mass_m_e": null, "mean_longitudinal_polar_phonon_meV": 65}, "ground_state": {"method": "r²SCAN", "program": "dft", "energy_above_hull_meV_per_atom": 8, "magnetic_order": "none"}, "notes_on_the_results": {"notes": ["ε∞ is 4.24 and ε₀ is 21.6, and 1/ε∞ − 1/ε₀, as a mean over directions, is 0.190. The longitudinal polar modes that screen most lie between 20 and 89 meV. One mean stands for them only roughly.", "Electrons, at Γ: the conductivity mass is 1.2, and α uses ⟨√m⟩² = 1.2. Summed over the polar modes, α is 3.16, and with a mean phonon of 64 meV the length √(ħ/2mω) is 7.1 Å. The polaron is bound by 212 meV, and its mass is 2.5. By direction and band, the masses run from about 0.83 to 3.1 or more, so one mass stands for them only roughly.", "Holes, at a point near k = (0.25, 0.25, 0.12): the conductivity mass is 8.8, and α uses ⟨√m⟩² = 9.0. Summed over the polar modes, α is 8.43, and with a mean phonon of 66 meV the length √(ħ/2mω) is 2.5 Å. The polaron is bound by 686 meV, and its mass is 510. With the band's anisotropy, the coupling adds to the polaron's mass, to first order, as α = 10.50 would in a round band. By direction and band, the masses run from about 3.4 to 33 or more, so one mass stands for them only roughly. The polaron's binding and mass are unsure, since so strongly coupled a carrier may well trap itself and hop, which a large polaron's model doesn't describe. Many carriers would lie further from the edge than the band was followed, so the conductivity mass and the polaron's mass are rough. Another valley at a point near k = (0, 0, 0.47), 0.09 eV further from the gap, is left out. None of these numbers for the holes counts as a value, since in some directions their band turns back short of the energy at which its mass is fitted, so that the fitted masses jump from one direction to the next.", "Each band within 0.12 eV of an edge is calculated out to 0.4 Å⁻¹ from it, and interpolated smoothly between the calculated directions. The conductivity mass is from the carriers' mean squared speed in those bands, by Boltzmann's weights. Their kT is set to two fifths of the phonons' energy, so that a parabolic band's current would be carried at that energy.", "For the coupling and the range of masses, a band is taken as a parabola in each direction, which understates α and the polaron's mass where it flattens further out. Where it doesn't reach the phonons' energy, the parabola is fitted where it comes nearest to that, and is rough. In the coupling, a split-off band counts by its Boltzmann factor at 300 K, or is left out if it's over 0.04 eV away and flat in some direction. A polaron's mass is the conductivity mass times the factor that Feynman's whole solution gives for the ellipsoid that best fits its band.", "The remaining notes are on the crystal's structure and ground state.", "The crystal lies 8 meV per atom above another structure of this formula, one built by analogy with a form of LaTiTaO₆, in space group Pna2_1."]}, "run_times": {"this_property": ["r²SCAN DFPT Γ-point phonons, permittivity and Born charges with their ground state (9 atoms, 81 k-points, further k-points of its own for the field's response): 20 s on 16 vCPUs (AMD EPYC).", "r²SCAN single point with band energies, 5 runs (9 atoms, 81 k-points): from 5 s (bands at 3 k-points) to 25 s (bands at 196 k-points) on 4 vCPUs (AMD EPYC), summing to 55 s.", "Together these used 9.0 vCPU-minutes."]}}